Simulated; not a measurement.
{"formula": "CdBeBr4", "space_group": "P-42c", "property": "Bader charges", "method": {"name": "r²SCAN+rVV10, with Bader's analysis of the density", "program": "our DFT code", "known_error": "In our tests on over 100 crystals, our DFT code's and VASP's mean charges of an element differed by 0.01 e in the median, and by about 0.3 e at most, in perchlorates, where our DFT code's match a calculation with all the electrons."}, "notes": ["A Bader charge is not an oxidation state: in a salt it's usually smaller, and in an alloy it also counts how the atoms share the space.", "Our own script averages the atoms' charges, and gives any maximum of the density on a bond between two like atoms of a non-metal or metalloid to those atoms.", "The remaining notes are on the crystal's structure and ground state.", "The gap of a halide in r²SCAN+rVV10 is typically 25 to 35% too narrow, by our tests."], "structure": {"cell": {"a": 5.807, "c": 10.43}, "sites": [["Cd", "2e", 0, 0, 0], ["Be", "2b", 0.5, 0, 0.25], ["Br", "8n", 0.2392, 0.2914, 0.636]], "relaxed_in": "r²SCAN+rVV10", "starting_structure": "a calculated one, made by putting other elements into a structure from the Materials Project or the Crystallography Open Database and relaxing it with the learned potential PET-OMat"}, "values": {"mean_charges_e": {"Cd": 1.03, "Be": 1.69, "Br": -0.68}, "mean_basin_volumes_Å3": {"Cd": 20.9, "Be": 2.1, "Br": 38.2}}, "ground_state": {"method": "r²SCAN+rVV10", "program": "our DFT code", "energy_above_hull_meV_per_atom": 40, "magnetic_order": "none"}, "run_times": {"this_property": ["Our DFT code, r²SCAN+rVV10 single point with Bader charges (12 atoms, 128 k-points): 41 s on 4 vCPUs (Intel Xeon)."]}}